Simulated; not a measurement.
{"formula": "Rb4Mg3H10", "space_group": "Cmce", "property": "point defect", "of": {"defect": "Ba on Rb's site", "site": ["Rb", "8f", 0, 0.04, 0.3611]}, "method": {"name": "r²SCAN supercell at one k-point, searched from several starting structures in PBEsol, corrected for its size, and set against HSE06's band edges", "program": "VASP 6.6.1, with our DFT code for the band edges and the permittivity, and pydefect 0.10.1 for the correction"}, "notes": ["The remaining notes are on the crystal's structure and ground state.", "The gap in r²SCAN is typically 20 to 30% too narrow, by our tests."], "caution": "Some of these results are doubtful; see the notes after them.", "structure": {"cell": {"a": 6.004, "b": 14.091, "c": 13.393}, "sites": [["Rb", "8f", 0, 0.04, 0.3611], ["Rb", "8f", 0, 0.243, 0.1042], ["Mg", "4a", 0, 0, 0], ["Mg", "8f", 0, 0.1239, 0.844], ["H", "8e", 0.25, 0.3856, 0.25], ["H", "8f", 0, 0.0252, 0.1447], ["H", "8f", 0, 0.2426, 0.3554], ["H", "16g", 0.2135, 0.0988, 0.9616]], "relaxed_in": "r²SCAN", "starting_structure": "a calculated one from the Materials Project"}, "values": {"host_band_gap_eV": 4.46, "stable_charges": [1, 0], "further_charges_may_be_stable": true, "transition_levels": [{"charges": "+1/0", "above_valence_band_eV": null, "below_conduction_band_eV": null}], "formation_energy_with_fermi_level_at_valence_band_top_eV": {"+1": -2.67, "0": null, "-1": 5.81}, "formation_energy_with_fermi_level_in_mid_gap_eV": -0.44, "growth_for_these_energies": {"chemical_potentials_from_elements_at_0_K_eV": {"Ba": -0.92, "Rb": -0.05}, "in_equilibrium_with": ["elemental Mg", "solid Rb₂MgH₄ (structure by analogy)", "solid Ba₂MgH₆ from the Materials Project"]}, "unpaired_electrons": {"+1": 0, "0": 1}}, "ground_state": {"method": "r²SCAN", "program": "our DFT code", "energy_above_hull_meV_per_atom": 0, "magnetic_order": "none"}, "notes_on_the_results": {"notes": ["Charges from +1 to −1 were calculated, in a supercell of 102 atoms whose images lie 11.4 Å apart. There, at one mean-value k-point, away from Γ, VASP relaxed 13 defect structures with PBEsol, and then, with r²SCAN, the best at each charge that the defect held. A relaxation stops, often at its first step in the second functional, once it is predicted to gain under 4 meV more in the first or 8 meV in the second, and that gain is counted. One that runs out of steps may have up to 50 meV left. The size correction (after Kumagai and Oba) uses a static permittivity of 6.8 to 10.8 by axis. Of two sites it is on the one that is lowest at a charge of +1, by 0.03 eV in PBEsol. Its other charges were started only there, and on another site its levels may differ.", "Aligned by the mean electrostatic potential, HSE06's valence-band top lies 0.39 eV below r²SCAN's, and its conduction-band bottom 0.12 eV above r²SCAN's, whose gap is 3.95 eV with the supercell's settings. Unless it is said below, a deep level stays put while those edges move, so its depth changes by that edge's shift.", "It isn't known whether the defect can turn negative.", "At a charge of +1, it has 10 H at 2.69 to 2.92 Å, where Rb had 10 H at 2.86 to 3.05 Å. At a charge of 0 the defect has the localised electron. 42% of its orbital is on one Ba, with 36% in all on three Rb, up to 4.4 Å away. The Ba's 10 bonds to H, of 2.69 to 2.92 Å, change by between −0.06 and +0.42 Å. The Ba moves 0.26 Å relative to those neighbours.", "By these energies the crystal can't form from H₂ at 1000 K and 1 bar (−0.71 eV for H), so the growth that needs the least of that gas is taken, whether or not it is the best.", "The following capture's numbers are only for information, and aren't settled, since the energy of one of its two charges isn't. At a charge of 0 the defect can capture a hole from the valence-band top, which frees 3.63 eV. The atoms then move, by 3.0 amu^½ Å in mass-weighted distance, and give 0.71 eV to phonons, so the emission peaks at 2.92 eV. Of that relaxation, 0.32 eV is the correction for the cell's size, mostly for the ions' polarisation beyond it. The motion and its forces are only those within the cell. By the forces that set off that motion, the phonons' mean energy is 82 meV, and so the Huang–Rhys factor is 8.7. That makes the band 0.57 eV wide at half its height in the cold, and 0.59 eV at 300 K. The two states' parabolas cross 3.0 eV up, which is the classical barrier to capture without light. Any error in HSE06's gap passes into these energies.", "At a charge of 0 the electron is loosely trapped. In our tests such ones came out up to 1.1 eV deeper than in HSE06, so that charge's energy and levels aren't settled.", "These numbers aren't settled, and are only for information. With the Fermi level at the valence-band top, the formation energy came out at 0.96 eV at a charge of 0. A localised carrier's energy is from an orbital of the distorted cell without it, and moves with its band edge from r²SCAN to HSE06. Counted from the valence-band top, the runs put the level (+1/0) at 3.63 eV.", "With the Fermi level less than 2.67 eV above the valence-band top its energy is below zero, so it would form until it had pushed the Fermi level back.", "Only the nearest neighbours are listed, so longer bonds may be left out. HSE06 often makes so wide a gap too narrow, by a few tenths of an eV or, in the widest, by over 2 eV, so levels may lie further from one edge or both than is given, and one just inside the true gap may be missed. The edges' error also passes into the formation energies of charged states, and of those with a shallow or localised carrier."], "on_the_method": {"known_error": "Twenty donors' levels were 0.15 eV from measured ones on average, but the seven deeper than 0.1 eV were 0.4 off and the worst 1.4; formation energies were 0.5 eV off for Schottky and Frenkel pairs, nearly all in halides, and a like calculation of neutral oxygen vacancies was 0.8 eV off."}}, "run_times": {"this_property": ["Our DFT code, r²SCAN single point (34 atoms, 16 k-points): 17 s on 4 vCPUs (Intel Xeon).", "Our DFT code, HSE06 single point with band energies (34 atoms, 12 k-points, bands at 4 k-points): 3.0 min on 16 vCPUs (Intel Xeon).", "Our DFT code, r²SCAN single point with band energies (34 atoms, 40 k-points, bands at 4 k-points): 16 s on 16 vCPUs (Intel Xeon).", "Our DFT code, r²SCAN DFPT Γ-point phonons, permittivity and Born charges with their ground state (34 atoms, 16 k-points, further k-points of its own for the field's response): 1.7 min on 16 vCPUs (Intel Xeon).", "pydefect, finite-size charge corrections, 18 runs: 2 to 6 s each on 4 vCPUs, summing to 52 s.", "Its runs, timed or not, include those on the perfect crystal, and any on an element, but not those behind its hull of competing phases."]}}